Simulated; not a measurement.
{"formula": "Ba4Bi3MgO12", "space_group": "Im-3m", "property": "relaxed structure and formation energy", "method": {"name": "r²SCAN", "program": "dft", "known_error": "On oxides and halides in our tests, it missed measured formation enthalpies by 0.07 eV per atom and volumes by 1% on average. Its competing phases and elements may have used any of our builds. Put on one zero, their energies agreed within 0.13 meV per atom in nine of ten, but about one magnetic run in fifty ended in another state."}, "notes": ["A learned potential took the relaxation's first steps, and DFT finished it. No distortion of lower symmetry was looked for, except any that an order of spins or orbitals brings, so the crystal may be unstable against one.", "The values with spin–orbit coupling rest on a further run, with no atom moved. All the others leave it out. In our tests on four compounds of Pb, formation energies lay 0.12 eV per atom below measured enthalpies on average without the coupling, and 0.03 below with it.", "The hull is built from a list of measured and predicted phases of these elements, in the same method. Most of those were relaxed by a learned potential and then loosely by DFT, which in a few left the potential's cell as it was.", "Without spin–orbit coupling, which lowers free atoms of Tl, Pb, Bi and Po, the cohesive energy is too high.", "The states at the Fermi level are averaged over about 0.1 eV.", "A label such as O1 counts that element's sites, in the structure's order.", "The formation energy is relative to bcc Ba, rhombohedral Bi, hcp Mg and O₂ molecules.", "Our list of phases has no other structure of this formula, so none was compared.", "The relaxed crystal is itself among the listed phases, one from the Materials Project."], "caution": "Some of these results are doubtful; see the notes after them.", "values": {"formation_energy_eV_per_atom": -2.12, "energy_above_hull_meV_per_atom": 14, "cohesive_energy_eV_per_atom": 4.66, "band_gap_eV": 0.0, "states_at_fermi_level_per_eV_per_atom": 0.08, "unenhanced_sommerfeld_coefficient_mJ_per_K2_per_mol_of_atoms": 0.2, "density_g_per_cm3": 7.53, "volume_Å3_per_atom": 15.36, "magnetic_order": "none", "formation_energy_with_spin_orbit_eV_per_atom": -2.049, "band_gap_with_spin_orbit_eV": 0.0, "states_at_fermi_level_with_spin_orbit_per_eV_per_atom": 0.08, "dimensions_of_bonding": 3, "is_polar": false, "nearest_neighbours_Å": {"Bi–O": 2.1, "Mg–O": 2.15, "Ba–O": 3.01}, "neighbours": {"Ba": "12 O at 3.01 Å [BaO₁₂ cuboctahedron]", "Bi": "6 O (2 at 2.10 and 4 at 2.13 Å) [BiO₆ octahedron]", "Mg": "6 O at 2.15 Å [MgO₆ octahedron]", "O1": "2 Bi at 2.13 Å (180° apart) and 4 Ba at 3.01 Å", "O2": "1 Bi at 2.10 Å, 1 Mg at 2.15 Å and 4 Ba at 3.01 Å"}, "shortest_distances_of_other_pairs_Å": {"Ba–Bi": 3.68, "Ba–Mg": 3.68}, "lowest_mixture_of_other_formulas": [{"formula": "Ba3Bi2MgO9", "space_group": "P-3m1", "share_of_atoms": 0.75, "formation_energy_eV_per_atom": -2.181, "structure_is_from": "Alexandria"}, {"formula": "BaBiO3", "space_group": "C2/m", "share_of_atoms": 0.25, "formation_energy_eV_per_atom": -1.995, "structure_is_from": "the Materials Project"}], "energy_above_that_mixture_meV_per_atom": 14}, "structure": {"cell": {"a": 8.501}, "sites": [["Ba", "8c", 0.25, 0.25, 0.25], ["Bi", "6b", 0, 0.5, 0.5], ["Mg", "2a", 0, 0, 0], ["O", "12d", 0.25, 0, 0.5], ["O", "12e", 0.2533, 0, 0]], "relaxed_in": "r²SCAN", "before_relaxation": {"source": "a calculated one from the Materials Project", "space_group": "Im-3m", "cell": {"a": 8.638}, "sites": [["Ba", "8c", 0.25, 0.25, 0.25], ["Bi", "6b", 0, 0.5, 0.5], ["Mg", "2a", 0, 0, 0], ["O", "12d", 0.25, 0, 0.5], ["O", "12e", 0.2526, 0, 0]]}}, "notes_on_the_results": {"notes": ["Through its 12 O, Ba shares faces with 6 Ba, 6 Bi and 2 Mg, and corners with 12 Ba. Through its 6 O, Bi shares faces with 8 Ba, and corners with 4 Bi (Bi–O–Bi 180°) and 2 Mg. Through its 6 O, Mg shares faces with 8 Ba, and corners with 6 Bi.", "No moments survive from a start with parallel spins.", "By the formula's charges, its Bi has a partly filled s shell, so in the real crystal those ions may split into two valences and open a gap. In our tests BaBiO₃, SrBiO₃ and BiO₂ were metals with one Bi site, but had gaps in lower forms with two."]}, "run_times": {"relaxation_and_ground_state": ["r²SCAN single point, 4 runs (20 atoms): from 8 s (4×4×4 k-mesh, light settings) to 15 s (7×7×7 k-mesh) on 4 vCPUs (AMD EPYC), summing to 45 s.", "r²SCAN relaxation (20 atoms, 5×5×5 k-mesh, 5 steps): 7 s on 16 vCPUs (AMD EPYC).", "r²SCAN single point with band energies (20 atoms, 6×6×6 k-mesh, bands at 47 k-points): 10 s on 16 vCPUs (AMD EPYC).", "r²SCAN single point with density of states (20 atoms, 4×4×4 k-mesh, 8×8×8 k-mesh for the density of states): 21 s on 4 vCPUs (AMD EPYC).", "r²SCAN+SOC single point with density of states (20 atoms, 4×4×4 k-mesh, 8×8×8 k-mesh for the density of states): 18 s on 16 vCPUs (AMD EPYC).", "Together these used 14 vCPU-minutes."]}}